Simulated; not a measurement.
{"property": "binding energies and charge levels of a defect pair", "host": "Hf₀.₅Zr₀.₅O₂ in hafnia's polar orthorhombic form, with Hf and Zr in alternate (001) planes", "formula": "HfZrO4", "space_group": "Pc", "defect": "La on a site of Hf next to La on a site of Hf", "symbol": "La_Hf–La_Hf", "method": "The defects' values and the gaps are calculated by DFT, and not measured. The main ones are the hybrid HSE06's, with PBE0's and r²SCAN's beside them where those were obtained. The program is the DFT code (and for some runs version 0.2.0), a plane-wave PAW code, at 420 eV, with one mean-value k-point in each supercell. In every functional the cell is held at r²SCAN's lattice, and the host's sites and the distances between them are r²SCAN's. At each charge r²SCAN relaxed many starts in the small cell (sites, bonds made or broken, spins and random moves), and the best of those in the main cell. HSE06 then relaxed the best few at the charges that might be stable, with further starts where a carrier might settle on one atom. PBE0, whose gap is wider, relaxed HSE06's lowest states again. Charged cells have Kumagai and Oba's correction (Phys. Rev. B 89, 195205), by our own code, with the static permittivity. Band edges are the perfect crystal's in the same functional, a hybrid's from a coarse mesh plus r²SCAN's change to a fine one, and they aren't shifted to the measured gap. As a check of the size, r²SCAN's lowest structures were relaxed again in the large cell. There is no spin–orbit coupling, dispersion term or vibrational energy. Each run's spin is collinear and fixed. Open shells with no net spin were tried only on dangling bonds in a covalent crystal, or where some moments had turned over by themselves. Holes on separate anions were mostly tried only with parallel spins, so their net spin is undecided.", "known_error": "Against 60 measured levels of pairs, most of them in Si and none a deep one in an oxide, this method's HSE06 missed by 0.09 eV on average and by at most 0.42, so close levels or spins may be in the wrong order, and 14 of the 60 came out metastable or at or beyond a band's edge. Against 18 measured binding energies HSE06 missed by 0.21 eV on average and by at most 0.74, nearly always binding too strongly. Other functionals' values weren't checked against measurements. Levels in wide-gap oxides and nitrides are probably less sure, since they move with the share of exact exchange. The large cell moved about 95% of r²SCAN's levels and bindings by 0.09 eV or less, though it tends to move a layered host's further. Searching 61 defects again, with three times the random moves, found a lower state in HSE06 for 5 of them, by 0.2 to 0.5 eV, and at 7 of 183 stable charges.", "definitions": "The two parts are nearest neighbours of their kinds of site, and an interstitial lies beside its partner or on an atom beside it. A binding energy is the separate parts' energy less the pair's, so it's positive where they attract. At a fixed charge the parts share it in the cheapest way that their counted states allow, which may leave a hole (h⁺) or an electron (e⁻) to the crystal. At a given Fermi level each has its own stable charge, and electrons come and go at that level. A neutral defect is the lowest of its neutral state and its charged ones with their carriers given to the crystal, at the band's edge or self-trapped. Each charge has the lowest sites, shape and spin that were found for it, so a level may join states on unlike sites. Levels are thermodynamic. Stable charges, structures and unlabelled values are HSE06's. A level at or just beyond an edge is of a localised state, and may lie inside the real gap, above all where HSE06's is too narrow. Another functional's values are for the same charges, from its own valence band, and may lie outside its own gap. They're left out where no such state was obtained in it, or its lowest isn't counted. A state isn't counted if a carrier has over 30% of its weight spread on the far half of the atoms, so shallow, hydrogen-like levels are missing, and such a donor or acceptor shows as charged across the gap. Nor is one in which the host breaks down at an extreme charge, by joining its anions with more holes than the parts bring or by further atoms leaving their sites, though most that have a milder charge's shape do count, as do most pairs with v_O at +2. Such states weren't searched in full. A state's energy is its cell's less the perfect cell's, with its electrons exchanged at the valence band's top and no reservoir for its atoms. Its nearest atoms are in Å from its middle. An atom's moment is the spin in its share of the cell, which can be a neighbour's dangling bond's. A small v is a vacancy.", "notes_with_values_in_HSE06_unless_they_name_another_method": ["At charges of +5 and above the search is much less sure in this polar host. In HSE06, like defects in polar HfO₂ and Hf₀.₅Zr₀.₅O₂ differed there by up to 2 eV.", "Some of these results are doubtful; see the notes after them."], "band_gap_eV": {"HSE06": 5.58, "PBE0": 6.35, "r2SCAN": 4.47}, "binding_energies": {"at_fixed_charge": [{"reaction": "La_Hf(+1) + La_Hf(+1) → La_Hf–La_Hf(+2)", "doubt": "Undecided, since in HSE06 it would move by -1.1 eV with the rearranged states that aren't counted.", "binding_eV": {"HSE06": 0.41, "PBE0": 0.41, "r2SCAN": -0.06, "r2SCAN_in_the_large_cell": 0.01}}, {"reaction": "La_Hf(0) + La_Hf(0) → La_Hf–La_Hf(0)", "doubt": "Undecided, since in HSE06 it would move by -0.4 eV with the rearranged states that aren't counted.", "binding_eV": {"HSE06": 0.53, "PBE0": 0.54, "r2SCAN": 0.06, "r2SCAN_in_the_large_cell": 0.12}}, {"reaction": "La_Hf(-1) + La_Hf(-1) → La_Hf–La_Hf(-2)", "binding_eV": {"HSE06": -0.26, "PBE0": -0.26, "r2SCAN": -0.27, "r2SCAN_in_the_large_cell": -0.2}}], "by_fermi_level_in_HSE06": [{"fermi_level": "the host's own trapped hole's", "reaction": "La_Hf(+2) + La_Hf(+2) + 2 e⁻ → La_Hf–La_Hf(+2)", "doubt": "Undecided, since in HSE06 it would move by -1.2 eV with the rearranged states that aren't counted.", "binding_eV": {"HSE06": 0.3}}, {"fermi_level": "mid-gap", "reaction": "La_Hf(-1) + La_Hf(-1) → La_Hf–La_Hf(-2)", "binding_eV": {"HSE06": -0.26}}, {"fermi_level": "the conduction band's bottom", "reaction": "La_Hf(-1) + La_Hf(-1) → La_Hf–La_Hf(-2)", "binding_eV": {"HSE06": -0.26}}], "between_neutral_defects_in_HSE06": {"binding_eV": {"HSE06": 0.53}, "with_their_carriers_in_the_crystal": []}}, "stable_charges_in_HSE06": [2, 0, -2], "charge_transition_levels": [{"transition": "(+2/0)", "above_valence_band_eV": {"HSE06": 0.54, "PBE0": 0.92, "r2SCAN": -0.04, "r2SCAN_in_the_large_cell": -0.05}, "below_conduction_band_in_HSE06_eV": 5.05}, {"transition": "(0/-2)", "above_valence_band_eV": {"HSE06": 1.13, "PBE0": 1.51, "r2SCAN": 0.32, "r2SCAN_in_the_large_cell": 0.33}, "below_conduction_band_in_HSE06_eV": 4.46}], "levels_of_metastable_charges_between": [{"transition": "(+2/+1)", "above_valence_band_eV": {"HSE06": 0.54, "PBE0": 0.92, "r2SCAN": -0.08, "r2SCAN_in_the_large_cell": -0.02}, "below_conduction_band_in_HSE06_eV": 5.04}, {"transition": "(+1/0)", "above_valence_band_eV": {"HSE06": 0.53, "PBE0": 0.92, "r2SCAN": 0.0, "r2SCAN_in_the_large_cell": -0.07}, "below_conduction_band_in_HSE06_eV": 5.05}, {"transition": "(0/-1)", "above_valence_band_eV": {"HSE06": 1.36, "r2SCAN": 0.32}, "below_conduction_band_in_HSE06_eV": 4.22}, {"transition": "(-1/-2)", "above_valence_band_eV": {"HSE06": 0.89, "r2SCAN": 0.31}, "below_conduction_band_in_HSE06_eV": 4.69}], "parts_alone": {"La_Hf": {"stable_charges_in_HSE06": [2, 1, 0, -1], "charge_transition_levels": [{"transition": "(+2/+1)", "above_valence_band_eV": {"HSE06": 0.4, "PBE0": 0.77, "r2SCAN": -0.23, "r2SCAN_in_the_large_cell": -0.2}, "below_conduction_band_in_HSE06_eV": 5.19}, {"transition": "(+1/0)", "above_valence_band_eV": {"HSE06": 0.6, "PBE0": 0.98, "r2SCAN": 0.01, "r2SCAN_in_the_large_cell": 0.01}, "below_conduction_band_in_HSE06_eV": 4.99}, {"transition": "(0/-1)", "above_valence_band_eV": {"HSE06": 0.73, "PBE0": 1.11, "r2SCAN": 0.15, "r2SCAN_in_the_large_cell": 0.17}, "below_conduction_band_in_HSE06_eV": 4.85}]}}, "states": [{"method": "HSE06", "charge": 2, "stable_for_fermi_levels_eV": [0.0, 0.54], "net_spin_μB": 2, "structure": "One La lies 0.47 Å from a 7-fold site of Hf, with 9 O at 2.19 to 3.24 Å. One La lies on a 7-fold site of Hf, with 8 O at 2.32 to 2.79 Å. Those two atoms are 3.75 Å apart. Of the host's other atoms, these have drawn together: O–O from 2.54 to 1.45 Å. Its largest moments, in μB, are 0.58 on O, 0.51 on O, 0.40 on O and 0.36 on O.", "energy_eV": {"HSE06": 18940.522}, "of_which_Kumagai_Oba_correction_eV": 0.219, "nearest_atoms": ["La -1.46 -1.18 0.09", "La 1.46 1.18 -0.09", "O -2.63 -2.52 1.36", "O -1.92 0.82 -0.86", "O 0.09 2.48 1.25", "O 3.36 0.19 -0.98", "O 0.71 -1.09 -0.85", "O -0.17 -0.09 1.78", "O -2.78 -2.48 -1.40", "O 2.73 2.76 -1.41", "O -0.09 2.44 -1.47", "O 2.82 2.69 1.23", "O 2.42 0.10 1.87", "O 0.23 -2.39 -1.25", "O 0.13 -2.79 1.28", "O -2.99 0.21 1.61", "O 4.63 -0.32 1.67", "O -2.66 2.71 -1.31"], "next_state_found": {"method": "HSE06", "higher_by_eV": {"HSE06": 0.06}, "net_spin_μB": 2, "structure": "One La lies on a 7-fold site of Hf, with 8 O at 2.25 to 3.03 Å. One La lies on a 7-fold site of Hf, with 8 O at 2.21 to 2.95 Å. Those two atoms are 3.68 Å apart. Of the host's other atoms, these have drawn together: O–O from 2.72 to 1.46 Å. Its largest moments, in μB, are 0.58 on O, 0.54 on O, 0.38 on O and 0.38 on O."}}, {"method": "HSE06", "charge": 1, "stable_for_fermi_levels_eV": null, "net_spin_μB": 1, "structure": "One La lies 0.43 Å from a 7-fold site of Hf, with 8 O at 2.19 to 2.59 Å. One La lies on a 7-fold site of Hf, with 8 O at 2.31 to 2.76 Å. Those two atoms are 3.75 Å apart. Of the host's other atoms, these have drawn together: Hf–O from 3.55 to 2.88 Å and O–O from 2.54 to 1.45 Å. Its largest moments, in μB, are 0.59 on O and 0.35 on O.", "energy_eV": {"HSE06": 18941.06}, "of_which_Kumagai_Oba_correction_eV": 0.046}, {"method": "HSE06", "charge": 0, "stable_for_fermi_levels_eV": [0.54, 1.13], "net_spin_μB": 0, "structure": "One O lies between the sites, with 1 O at 1.45 Å, 1 Hf at 2.08 Å and 1 Zr at 2.21 Å. One La lies on a 7-fold site of Hf, with 8 O at 2.21 to 3.23 Å. One La lies on a 7-fold site of Hf, with 8 O at 2.33 to 2.96 Å. A 4-fold site of O is empty, 1.09 Å from the O, 2.35 Å from the La and 4.32 Å from the La.", "energy_eV": {"HSE06": 18941.592}, "of_which_Kumagai_Oba_correction_eV": 0, "nearest_atoms": ["O 0.15 -2.12 -0.67", "La -1.39 0.37 0.70", "La 1.34 2.81 0.62", "O 0.46 -3.47 -0.24", "O 0.67 0.69 -0.22", "Hf 1.65 -1.90 0.75", "O -2.07 2.26 -0.22", "Zr -1.61 -2.17 -2.01", "O -2.70 -0.89 2.03", "O -0.04 4.12 1.95", "O -0.45 1.47 2.56", "O 3.35 1.91 -0.24", "O 2.11 1.93 2.68", "Zr 1.26 0.32 -2.05", "O -2.85 -0.87 -0.73", "O -0.23 4.09 -0.74", "O 2.63 4.42 -0.72", "O 0.07 -1.06 -3.12", "O 2.75 4.38 1.93", "O 0.13 -1.12 1.99", "O -2.14 -3.16 -0.17", "O -0.62 -3.78 -2.71", "O 2.66 -0.72 -0.70", "O -3.15 1.88 2.29", "O 2.02 -3.07 -2.70"], "next_state_found": {"method": "HSE06", "higher_by_eV": {"HSE06": 0.12}, "net_spin_μB": 0, "structure": "One La lies 0.45 Å from a 7-fold site of Hf, with 8 O at 2.19 to 2.64 Å. One La lies on a 7-fold site of Hf, with 8 O at 2.31 to 2.92 Å. Those two atoms are 3.76 Å apart. Of the host's other atoms, these have drawn together: Hf–O from 3.55 to 2.88 Å and O–O from 2.54 to 1.46 Å."}}, {"method": "HSE06", "charge": -1, "stable_for_fermi_levels_eV": null, "net_spin_μB": 1, "structure": "One La lies on a 7-fold site of Hf, with 8 O at 2.24 to 2.99 Å. One La lies on a 7-fold site of Hf, with 8 O at 2.30 to 2.89 Å. Those two atoms are 3.72 Å apart. Its largest moments, in μB, are 0.50 on O and 0.41 on O.", "energy_eV": {"HSE06": 18942.951}, "of_which_Kumagai_Oba_correction_eV": 0.114}, {"method": "HSE06", "charge": -2, "stable_for_fermi_levels_eV": [1.13, 5.58], "net_spin_μB": 0, "structure": "One La lies on a 7-fold site of Hf, with 8 O at 2.24 to 3.02 Å. One La lies on a 7-fold site of Hf, with 8 O at 2.21 to 2.90 Å. Those two atoms are 3.68 Å apart.", "energy_eV": {"HSE06": 18943.844}, "of_which_Kumagai_Oba_correction_eV": 0.327, "nearest_atoms": ["La 1.33 -1.27 -0.01", "La -1.33 1.27 0.01", "O -2.18 3.08 -0.93", "O 0.48 -3.15 -0.89", "O -0.02 -0.14 1.47", "O -2.73 0.00 1.33", "O -0.19 -0.18 -1.48", "O 3.29 -2.30 -0.89", "O 2.05 -2.27 2.04", "O -0.57 2.27 2.05", "O 0.68 2.24 -0.87", "O 2.62 0.28 -1.39", "O 2.77 0.21 1.31", "O -2.94 0.01 -1.38", "O -3.22 2.76 1.64"], "next_state_found": {"method": "HSE06", "higher_by_eV": {"HSE06": 0.06}, "net_spin_μB": 0, "structure": "One La lies on a 7-fold site of Hf, with 8 O at 2.24 to 3.01 Å. One La lies on a 7-fold site of Hf, with 8 O at 2.19 to 3.06 Å. Those two atoms are 3.75 Å apart."}}], "search": {"charges_tried": [-8, -7, -6, -5, -4, -3, -2, -1, 0, 1, 2], "r2SCAN_relaxations_in_the_small_cell": 626, "r2SCAN_relaxations_in_the_main_cell": 75, "HSE06_relaxations": 68}, "host_crystal": {"lattice": "relaxed in r²SCAN", "primitive_cell_Å": ["0.0000 5.0513 0.0000", "-0.0078 0.0000 5.0786", "5.2656 0.0000 -0.0080"], "atoms_Å": ["Hf 0.1747 1.1744 0.0010", "Zr 5.1052 3.8692 2.5347", "Zr 2.4724 1.1821 2.5387", "Hf 2.8075 3.8769 -0.0031", "O 0.6838 2.1651 1.8207", "O 4.5383 2.8609 4.3656", "O 1.9054 2.1904 4.3696", "O 3.3166 2.8862 1.8166", "O 1.2180 4.8622 3.8199", "O 4.0558 0.1906 1.2611", "O 1.4230 4.8608 1.2651", "O 3.8508 0.1891 3.8159"], "static_permittivity_in_r2SCAN_xx_yy_zz": [20.5, 25.8, 24.5], "supercells": {"small": {"atoms": 96, "nearest_image_Å": 10.5}, "main": {"atoms": 144, "nearest_image_Å": 12.5, "matrix": [[-2, 1, -1], [1, -2, -1], [-1, -2, 1]], "k_point": [0.188, 0.187, -0.25]}, "large": {"atoms": 312, "nearest_image_Å": 16}}}, "notes_on_the_results": {"notes_with_values_in_HSE06_unless_they_name_another_method": ["La_Hf–La_Hf(+2) has more bonds between the host's anions than at -2, so its further holes may be held by the rearranged host as much as by the defect.", "La_Hf–La_Hf(0) has more of the host's atoms off their sites than at -2, so its further carriers may be held by the rearranged host as much as by the defect.", "La_Hf–La_Hf(-2) is metastable: in r²SCAN the same atoms are 0.18 eV lower as another defect, which isn't counted and wasn't itself searched. There: One Zr lies on a 7-fold site of Hf, with 7 O at 2.05 to 2.26 Å. One La lies on a 7-fold site of Zr, with 8 O at 2.22 to 3.03 Å. One La lies on a 7-fold site of Zr, with 8 O at 2.22 to 3.02 Å. One Zr lies on a 7-fold site of Hf, with 7 O at 2.03 to 2.33 Å.", "As the cell gives it, La_Hf–La_Hf would also take the charge -4 within 0.5 eV of the conduction band. That isn't counted, as those electrons may be the host's own, and so may those of any level as near to that band.", "In r²SCAN, at some Fermi levels, the atoms of La_Hf–La_Hf are lower as another defect of charge -2, which isn't counted. There: One Zr lies on a 7-fold site of Hf, with 7 O at 2.05 to 2.26 Å. One La lies on a 7-fold site of Zr, with 8 O at 2.22 to 3.03 Å. One La lies on a 7-fold site of Zr, with 8 O at 2.22 to 3.02 Å. One Zr lies on a 7-fold site of Hf, with 7 O at 2.03 to 2.33 Å.", "La_Hf–La_Hf(+1) has a state in which atoms of the host have joined or left their sites to take the further holes, which isn't counted. It would lie under the less positive charges for a Fermi level below 0.64 eV.", "La_Hf(+2) has another spin within 0.1 eV, so its spin is undecided.", "As the cell gives it, La_Hf would also take the charge -3 and -5 within 0.5 eV of the conduction band. That isn't counted, as those electrons may be the host's own, and so may those of any level as near to that band.", "La_Hf(+1) has a state in which atoms of the host have joined or left their sites to take the further holes, which isn't counted. It would lie under the less positive charges for a Fermi level below 0.93 eV. The state that is given lies 0.53 eV above it.", "La_Hf(+2) has a state in which atoms of the host have joined or left their sites to take the further holes, which isn't counted. It would lie under the less positive charges for a Fermi level below 0.77 eV. The state that is given lies 0.60 eV above it.", "In HSE06 the host traps a hole by itself, 0.34 eV from the band's edge, so a further one that a defect holds no more than 0.05 eV deeper isn't counted."]}, "run_times": ["search of many r²SCAN relaxations, four at a time, in the small cell, 12 runs (96 atoms): 1,429 to 4,271 s each on 16 vCPUs (AMD EPYC, Intel Xeon).", "r²SCAN relaxation, in the main cell, 76 runs: 65 to 567 s each on 8 vCPUs (AMD EPYC, Intel Xeon).", "HSE06 band edges, in the primitive cell (12 atoms): 27 s on 32 vCPUs (AMD EPYC).", "r²SCAN band edges, in the primitive cell, 2 runs (12 atoms): 9 to 48 s each on 32 vCPUs (AMD EPYC).", "HSE06 relaxation, in the main cell, 69 runs: 7 to 32 s each on one H100.", "r²SCAN relaxation, in the large cell: 78 s on 32 vCPUs (AMD EPYC).", "r²SCAN relaxation, in the large cell, 8 runs: 7 to 15 s each on one H100.", "PBE0 relaxation, in the main cell, 9 runs: 6 to 13 s each on one H100.", "PBE0 band edges, in the primitive cell (12 atoms): 24 s on 32 vCPUs (AMD EPYC)."]}